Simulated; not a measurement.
{"series": "Selective deposition: Ti(NMe₂)₄ [tetrakis(dimethylamido)titanium], with no inhibitor, on two surfaces. The first is each member in turn, and the second is amorphous SiO₂ with 4.1 OH per nm²", "what_changes": "the first surface", "about": "These values are gathered from the members' own records, and the series may have further members that aren't given here. A pair of members is compared in the methods that have both. The methods disagree on it if two put it in opposite orders, each by more than any stated margin, and it's otherwise too close to tell if one is within that margin. Signs are counted likewise. A percentage is null where the mean size is within the margin. Agreement between methods doesn't show that they're right.", "quantities": [{"quantity": "log₁₀ of the precursor's uptake on the first surface over that on the second, at 250 °C", "methods_and_checks": ["Plane-wave PAW DFT, on periodic slabs. Learned potentials quenched any glass and proposed the poses and paths, and r²SCAN+rVV10 refined the lowest, so it gives the structures, bond lengths and charges. The other functionals' energies are single points on those structures, with hybrids only where the slab has a gap. A lower pose or path may exist, and only a few sorts of first reaction were searched. Rates are by transition-state theory, with the precursor at 10 Pa, and some vibrations only estimated. They can't exceed the collisions, so methods that reach that limit agree whatever their barriers. The precursor's uptake is how often an empty site gains it for at least a second. Where the bound molecule stays that long, every collision is assumed to count, less any that a calculated saddle before that state turns back. Otherwise it's the collisions times the chance of its likeliest reaction that leaves its central atom there. It has a range where a product can fall back or carry that atom off, or where the whole molecule, if it ignored its neighbours, would fill most sites but leaves within a second, as the further step that uses that state up takes a second or no time. Where r²SCAN+rVV10 has a by-product leave within that second, its calculated exit is the further step, and gives no range. A method that gives a member such a range has no value for it, so the tallies leave it out, and can overstate the agreement. An H that splits off on a metal is assumed not to return. rev-vdW-DF2 and optB88-vdW are close kin, so their agreement shows little. A star marks what is bound to the surface, and ·H a molecule or ligand that has taken up a hydrogen. This method's transition states missed our check against measurements: r²SCAN+rVV10 put 18 of 19, mostly of small molecules on silicon and metals, lower against the gas than experiments do, and was off by 0.38 eV on average (76% of their mean size, or 3.7 decades in a rate at 250 °C), and rev-vdW-DF2 by 0.30 eV (59%). A second check judged r²SCAN+rVV10's mean errors by pass marks that we fixed beforehand. Its measurements are mostly of small molecules, and its desorptions mostly of weakly bound ones, near 200 K. The 55 free-energy barriers to desorption from metals were 22% off, mostly too high, which passes, but is no better than guessing one value for all (rev-vdW-DF2 was 30% off, mostly too low, and misses). Without Au and Ag r²SCAN+rVV10's error is 32%, which would miss. The 31 on bare oxides and graphite were 18% off, which passes (rev-vdW-DF2 was 29% off, and misses). The 20 prefactors of desorption were 1.5 decades off, mostly too high, which only just passes, but is no better than guessing one value for all. The 16 free-energy barriers to a first reaction on metals were 26% off, mostly too low, which misses (rev-vdW-DF2 was 26% off, mostly too low, and misses). The 14 free-energy barriers to a layer's decomposition on metals were 51% off, mostly too high, which misses, and is no better than guessing one value for all (rev-vdW-DF2 was 50% off, and misses). The worst was four times too high, in a perfect layer that left its fragments no free site, and 3 more layers gave no value. The 10 chances that a precursor reacts at a collision were 4.2 decades off, too high in 8, which misses, and is no better than guessing one value for all (rev-vdW-DF2 was 4.0 decades off, too high in 8, and misses). About half of those references are our estimates from the dose that saturates a face, whereas the calculation is for its best site. The 12 chances that H₂ or CH₄ reacts at a collision with a metal were 1.6 decades off, too high in 12, which passes (rev-vdW-DF2 was 1.0 decades off, too high in 10, and passes). The 43 full layers' densities were 27% off, which misses. On metals the outcome was right for 42 of 43 molecules that react on heating, and 18 of 27 that leave whole, which misses. Another 5 of its slowest cases hadn't ended. No rate was checked for a precursor of Mo, Ru or Hf, on a native oxide, or for any precursor on a layer. Such calculations failed our test of whether they predict a measured selectivity. A kinetic rule, which we fixed beforehand, turned their energies into a call of growth on one surface, on the other, or with no selectivity. It was right for 22 of 50 published cases (44%), where always saying “no selectivity” is right for 25. Of the 25 selective cases it got 6 and had 3 backwards, and it called 9 of the other 25 selective. Where all the functionals agreed it was right for 19 of 38. On 24 further cases it got 11, as does that same guess. This tests the slabs, the energies and that rule together, and says nothing of any one energy's accuracy. The simpler comparisons of rates that are given here weren't tested themselves, and neither they nor the methods' agreement should be read as a forecast of whether or where a film grows. Each surface is one small, ideal patch, which is taken to stay as it is. A rate is that of the most reactive site that was found, however scarce, so a face with few such sites can seem as reactive as one with many. Steps, grain boundaries, dirt, later reactions, the precursor's decomposition in the gas and the growth of nuclei are left out, so a ratio of first steps' rates isn't a film's selectivity."], "members": [{"member": "Cu₂O(100) with 5.6 bridging OH per nm² (a model of copper's native oxide)", "note": "By r²SCAN+rVV10, on oxidised Cu the precursor is taken up by reacting (O–H* + Ti(NMe₂)₄ → O–Ti(NMe₂)₃* + HNMe₂), at about 10^4 s⁻¹. On SiO₂ the precursor is taken up by reacting (O–H* + Ti(NMe₂)₄ → O–Ti(NMe₂)₃* + HNMe₂), at about 10^4 s⁻¹. On SiO₂ part of that reaction's way has no calculated top, so the rate may be too high. Its calculated uptake is within tenfold on the two by r²SCAN+rVV10, optB88-vdW and HSE06-D3(BJ), but at least tenfold faster on SiO₂ by rev-vdW-DF2. It's over 1 s⁻¹ on both by all 4 methods. Its reaction on SiO₂ has these doubts. Its top has no imaginary vibration among the atoms that were moved, so it's very flat, or needs more of the face to move. One of its bonds parts where no saddle was located, so its saddle is that of another stage. Its saddle is very loose, or another motion's.", "r²SCAN+rVV10": 0.0, "rev-vdW-DF2": -1.7, "optB88-vdW": -0.1, "HSE06-D3(BJ)": 0.0}, {"member": "a disordered RuO₂ layer on Ru(0001), with 3.8 OH per nm² (a model of ruthenium's native oxide)", "note": "By r²SCAN+rVV10, on oxidised Ru the precursor binds by 3.5 eV and stays, and is assumed to be taken up at every collision, which is an upper limit, as any barrier on its way in is left out. On oxidised Ru the face has to rearrange to reach its bound state. On SiO₂ the precursor is taken up by reacting (O–H* + Ti(NMe₂)₄ → O–Ti(NMe₂)₃* + HNMe₂), at about 10^4 s⁻¹. On SiO₂ part of that reaction's way has no calculated top, so the rate may be too high. Its calculated uptake is within tenfold on the two by all 3 methods. It's over 1 s⁻¹ on both by all 3 methods. Its binding on oxidised Ru has these doubts. The face has rearranged under the bound molecule, in that 1 of its Ru–O bonds parted. The binding includes that, and no barrier to it was searched for. In r²SCAN+rVV10 the sizes of the face's moments grow by 4 μB in all under the bound molecule, and the binding includes that change. Its reaction on SiO₂ has these doubts. Its top has no imaginary vibration among the atoms that were moved, so it's very flat, or needs more of the face to move. One of its bonds parts where no saddle was located, so its saddle is that of another stage. Its saddle is very loose, or another motion's.", "r²SCAN+rVV10": 0.0, "rev-vdW-DF2": 0.4, "optB88-vdW": 0.0}, {"member": "bare Co(0001)", "note": "By r²SCAN+rVV10, on Co(0001) the precursor is taken up by reacting (Ti(NMe₂)₄ → C₈H₂₃N₄Ti* + H*, by C–H scission), at about 10^4 s⁻¹. On Co(0001) that holds only if the H that it loses doesn't return. On SiO₂ the precursor is taken up by reacting (O–H* + Ti(NMe₂)₄ → O–Ti(NMe₂)₃* + HNMe₂), at about 10^4 s⁻¹. On SiO₂ part of that reaction's way has no calculated top, so the rate may be too high. Its calculated uptake is within tenfold on the two by all 3 methods. It's over 1 s⁻¹ on both by all 3 methods. Its binding on Co(0001) has these doubts. The bound molecule comes within 2.2 Å of its periodic image, so its energy includes that contact. Its reaction on Co(0001) has these doubts. On its path the molecule comes near its periodic image, so the values include that contact. Its reaction on SiO₂ has these doubts. Its top has no imaginary vibration among the atoms that were moved, so it's very flat, or needs more of the face to move. One of its bonds parts where no saddle was located, so its saddle is that of another stage. Its saddle is very loose, or another motion's.", "r²SCAN+rVV10": 0.0, "rev-vdW-DF2": 0.4, "optB88-vdW": 0.0}, {"member": "bare Cu(111)", "note": "By r²SCAN+rVV10, on Cu(111) the precursor is taken up by reacting (Ti(NMe₂)₄ → C₈H₂₃N₄Ti* + H*, by C–H scission), at about 10^2 s⁻¹. On Cu(111) that holds only if the H that it loses doesn't return. On SiO₂ the precursor is taken up by reacting (O–H* + Ti(NMe₂)₄ → O–Ti(NMe₂)₃* + HNMe₂), at about 10^4 s⁻¹. On SiO₂ part of that reaction's way has no calculated top, so the rate may be too high. Its calculated uptake is at least tenfold faster on SiO₂ by all 3 methods. It's over 1 s⁻¹ on both by r²SCAN+rVV10. Its binding on Cu(111) has these doubts. The bound molecule comes within 2.5 Å of its periodic image, so its energy includes that contact. Its reaction on Cu(111) has these doubts. On its path the molecule comes near its periodic image, so the values include that contact. Its reaction energy is that of a lower form of the product, to which no way was calculated. Its reaction on SiO₂ has these doubts. Its top has no imaginary vibration among the atoms that were moved, so it's very flat, or needs more of the face to move. One of its bonds parts where no saddle was located, so its saddle is that of another stage. Its saddle is very loose, or another motion's.", "r²SCAN+rVV10": -2.0, "rev-vdW-DF2": -6.3, "optB88-vdW": -5.1}, {"member": "bare Mo(110)", "note": "By r²SCAN+rVV10, on Mo(110) the precursor binds by 3.5 eV and stays, and is assumed to be taken up at every collision, which is an upper limit, as any barrier on its way in is left out. On SiO₂ the precursor is taken up by reacting (O–H* + Ti(NMe₂)₄ → O–Ti(NMe₂)₃* + HNMe₂), at about 10^4 s⁻¹. On SiO₂ part of that reaction's way has no calculated top, so the rate may be too high. Its calculated uptake is within tenfold on the two by all 3 methods. It's over 1 s⁻¹ on both by all 3 methods. Its reaction on SiO₂ has these doubts. Its top has no imaginary vibration among the atoms that were moved, so it's very flat, or needs more of the face to move. One of its bonds parts where no saddle was located, so its saddle is that of another stage. Its saddle is very loose, or another motion's.", "r²SCAN+rVV10": 0.0, "rev-vdW-DF2": 0.4, "optB88-vdW": 0.0}, {"member": "bare Ru(0001)", "note": "By r²SCAN+rVV10, on Ru(0001) the precursor binds by 3.7 eV and stays, and is assumed to be taken up at every collision, which is an upper limit, as any barrier on its way in is left out. On SiO₂ the precursor is taken up by reacting (O–H* + Ti(NMe₂)₄ → O–Ti(NMe₂)₃* + HNMe₂), at about 10^4 s⁻¹. On SiO₂ part of that reaction's way has no calculated top, so the rate may be too high. Its calculated uptake is within tenfold on the two by all 3 methods. It's over 1 s⁻¹ on both by all 3 methods. Its binding on Ru(0001) has these doubts. The bound molecule comes within 3.0 Å of its periodic image, so its energy includes that contact. Its reaction on SiO₂ has these doubts. Its top has no imaginary vibration among the atoms that were moved, so it's very flat, or needs more of the face to move. One of its bonds parts where no saddle was located, so its saddle is that of another stage. Its saddle is very loose, or another motion's.", "r²SCAN+rVV10": 0.0, "rev-vdW-DF2": 0.4, "optB88-vdW": 0.0}, {"member": "bare W(110)", "note": "By r²SCAN+rVV10, on W(110) the precursor binds by 3.8 eV and stays, and is assumed to be taken up at every collision, which is an upper limit, as any barrier on its way in is left out. On SiO₂ the precursor is taken up by reacting (O–H* + Ti(NMe₂)₄ → O–Ti(NMe₂)₃* + HNMe₂), at about 10^4 s⁻¹. On SiO₂ part of that reaction's way has no calculated top, so the rate may be too high. Its calculated uptake is within tenfold on the two by all 3 methods. It's over 1 s⁻¹ on both by all 3 methods. Its reaction on SiO₂ has these doubts. Its top has no imaginary vibration among the atoms that were moved, so it's very flat, or needs more of the face to move. One of its bonds parts where no saddle was located, so its saddle is that of another stage. Its saddle is very loose, or another motion's.", "r²SCAN+rVV10": 0.0, "rev-vdW-DF2": 0.4, "optB88-vdW": 0.0}], "agreement": {"margin": 1.0, "all methods": {"on_each_member's_sign": {"agree": 1, "disagree": 0, "too_close_to_tell": 6}, "on_each_pair's_order": {"agree": 6, "disagree": 0, "too_close_to_tell": 15}}, "rev-vdW-DF2 against r²SCAN+rVV10": {"on_each_member's_sign": {"agree": 1, "disagree": 0, "too_close_to_tell": 6}, "on_each_pair's_order": {"agree": 6, "disagree": 0, "too_close_to_tell": 15}, "mean_difference": -0.571, "mean_absolute_difference_as_percent_of_the_mean_size": null, "mean_absolute_difference_in_changes_between_members_as_percent_of_their_mean_size": null}, "optB88-vdW against r²SCAN+rVV10": {"on_each_member's_sign": {"agree": 1, "disagree": 0, "too_close_to_tell": 6}, "on_each_pair's_order": {"agree": 6, "disagree": 0, "too_close_to_tell": 15}, "mean_difference": -0.457, "mean_absolute_difference_as_percent_of_the_mean_size": null, "mean_absolute_difference_in_changes_between_members_as_percent_of_their_mean_size": null}}}, {"quantity": "the precursor's binding energy on the first clean surface less that on the second, in eV, which is negative where the first binds it more strongly", "methods_and_checks": ["Plane-wave PAW DFT, on periodic slabs. Learned potentials quenched any glass and proposed the poses and paths, and r²SCAN+rVV10 refined the lowest, so it gives the structures, bond lengths and charges. The other functionals' energies are single points on those structures, with hybrids only where the slab has a gap. A lower pose or path may exist, and only a few sorts of first reaction were searched. This method's transition states missed our check against measurements: r²SCAN+rVV10 put 18 of 19, mostly of small molecules on silicon and metals, lower against the gas than experiments do, and was off by 0.38 eV on average (76% of their mean size, or 3.7 decades in a rate at 250 °C), and rev-vdW-DF2 by 0.30 eV (59%). A second check judged r²SCAN+rVV10's mean errors by pass marks that we fixed beforehand. Its measurements are mostly of small molecules, and its desorptions mostly of weakly bound ones, near 200 K. The 55 free-energy barriers to desorption from metals were 22% off, mostly too high, which passes, but is no better than guessing one value for all (rev-vdW-DF2 was 30% off, mostly too low, and misses). Without Au and Ag r²SCAN+rVV10's error is 32%, which would miss. The 31 on bare oxides and graphite were 18% off, which passes (rev-vdW-DF2 was 29% off, and misses). The 20 prefactors of desorption were 1.5 decades off, mostly too high, which only just passes, but is no better than guessing one value for all. The 16 free-energy barriers to a first reaction on metals were 26% off, mostly too low, which misses (rev-vdW-DF2 was 26% off, mostly too low, and misses). The 14 free-energy barriers to a layer's decomposition on metals were 51% off, mostly too high, which misses, and is no better than guessing one value for all (rev-vdW-DF2 was 50% off, and misses). The worst was four times too high, in a perfect layer that left its fragments no free site, and 3 more layers gave no value. The 10 chances that a precursor reacts at a collision were 4.2 decades off, too high in 8, which misses, and is no better than guessing one value for all (rev-vdW-DF2 was 4.0 decades off, too high in 8, and misses). About half of those references are our estimates from the dose that saturates a face, whereas the calculation is for its best site. The 12 chances that H₂ or CH₄ reacts at a collision with a metal were 1.6 decades off, too high in 12, which passes (rev-vdW-DF2 was 1.0 decades off, too high in 10, and passes). The 43 full layers' densities were 27% off, which misses. On metals the outcome was right for 42 of 43 molecules that react on heating, and 18 of 27 that leave whole, which misses. Another 5 of its slowest cases hadn't ended. No rate was checked for a precursor of Mo, Ru or Hf, on a native oxide, or for any precursor on a layer. These are calculated steps on ideal slabs, and no forecast of whether or where a film grows, even where the methods agree. A rule that we built on such steps called 22 of 50 published cases of selective deposition rightly (44%), where always saying “no selectivity” gets 25."], "members": [{"member": "Cu₂O(100) with 5.6 bridging OH per nm² (a model of copper's native oxide)", "r²SCAN+rVV10": 0.14, "rev-vdW-DF2": 0.25, "optB88-vdW": 0.28, "HSE06-D3(BJ)": 0.04}, {"member": "a disordered RuO₂ layer on Ru(0001), with 3.8 OH per nm² (a model of ruthenium's native oxide)", "note": "Its binding on oxidised Ru has these doubts. The face has rearranged under the bound molecule, in that 1 of its Ru–O bonds parted. The binding includes that, and no barrier to it was searched for. In r²SCAN+rVV10 the sizes of the face's moments grow by 4 μB in all under the bound molecule, and the binding includes that change.", "r²SCAN+rVV10": -2.17, "rev-vdW-DF2": -1.5, "optB88-vdW": -1.56}, {"member": "bare Co(0001)", "note": "Its binding on Co(0001) has these doubts. The bound molecule comes within 2.2 Å of its periodic image, so its energy includes that contact.", "r²SCAN+rVV10": -0.96, "rev-vdW-DF2": -0.64, "optB88-vdW": -0.46}, {"member": "bare Cu(111)", "note": "Its binding on Cu(111) has these doubts. The bound molecule comes within 2.5 Å of its periodic image, so its energy includes that contact.", "r²SCAN+rVV10": -0.24, "rev-vdW-DF2": 0.18, "optB88-vdW": 0.28}, {"member": "bare Mo(110)", "r²SCAN+rVV10": -2.24, "rev-vdW-DF2": -1.95, "optB88-vdW": -1.64}, {"member": "bare Ru(0001)", "note": "Its binding on Ru(0001) has these doubts. The bound molecule comes within 3.0 Å of its periodic image, so its energy includes that contact.", "r²SCAN+rVV10": -2.45, "rev-vdW-DF2": -1.86, "optB88-vdW": -1.51}, {"member": "bare W(110)", "r²SCAN+rVV10": -2.55, "rev-vdW-DF2": -2.13, "optB88-vdW": -1.76}], "agreement": {"margin": 0.05, "all methods": {"on_each_member's_sign": {"agree": 5, "disagree": 1, "too_close_to_tell": 1}, "on_each_pair's_order": {"agree": 18, "disagree": 1, "too_close_to_tell": 2}}, "rev-vdW-DF2 against r²SCAN+rVV10": {"on_each_member's_sign": {"agree": 6, "disagree": 1}, "on_each_pair's_order": {"agree": 20, "disagree": 1}, "mean_difference": 0.403, "mean_absolute_difference_as_percent_of_the_mean_size": 26.2, "mean_absolute_difference_in_changes_between_members_as_percent_of_their_mean_size": 17.3}, "optB88-vdW against r²SCAN+rVV10": {"on_each_member's_sign": {"agree": 6, "disagree": 1}, "on_each_pair's_order": {"agree": 18, "disagree": 1, "too_close_to_tell": 2}, "mean_difference": 0.586, "mean_absolute_difference_as_percent_of_the_mean_size": 38.1, "mean_absolute_difference_in_changes_between_members_as_percent_of_their_mean_size": 22.3}}}]}